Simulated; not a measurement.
{"formula": "Y12Fe6Sn", "space_group": "Im-3", "property": "plasma frequency and Fermi velocity", "method": {"name": "r²SCAN", "program": "The DFT code and BoltzTraP2 26.3.1", "known_error": "In our tests on 28 metals, its plasma frequencies missed the measured ones by 13% in the median and were mostly too high, most of all in the magnets Fe and FeSn, at 1.7 and 2.6 times the measured."}, "notes": ["BoltzTraP2 interpolated the bands from 433 irreducible k-points. The sums over the Fermi surface are at 300 K, without spin–orbit coupling. The plasma frequency is Drude's, unscreened. All electrons are taken to have one mean free path λ, which isn't calculated. Correlations that make electrons heavier are left out.", "These are the figures of the magnetic order that is given, and can change much with that order.", "The remaining notes are on the crystal's structure and ground state.", "r²SCAN puts the magnetic metals Cr, Fe and Co too low in energy beside many of their compounds, so one that has been made can seem unstable, most of all where that element is among its competing phases.", "r²SCAN can give a metal moments that are too large, or that the real one lacks, and can choose the wrong order."], "values": {"plasma_frequency_eV": 1.67, "rms_fermi_velocity_1e5_m_per_s": 1.71, "resistivity_times_mean_free_path_1e-16_ohm_m2": 33.2, "spin_polarisation_of_current_percent": 27}, "structure": {"cell": {"a": 9.835}, "sites": [["Y", "24g", 0, 0.1941, 0.297], ["Fe", "12e", 0.1108, 0, 0.5], ["Sn", "2a", 0, 0, 0]], "relaxed_in": "r²SCAN", "starting_structure": "a calculated one from the Alexandria database"}, "ground_state": {"method": "r²SCAN", "program": "dft", "energy_above_hull_meV_per_atom": 94, "magnetic_order": "ferromagnetic"}, "notes_on_the_results": {"notes": ["The mean plasma frequency is 1.33 eV for the majority spin and 1.01 eV for the minority spin, which add in squares. In these sums the two spins have 0.40 and 0.52 states per eV and atom, with root-mean-square velocities of 2.07 and 1.37 × 10⁵ m/s. With one relaxation time, the current's spin polarisation is 27%, in favour of the majority spin."]}, "run_times": {"this_property": ["r²SCAN single point with band energies, 10 runs (19 atoms, 6×6×6 k-mesh, spin-polarised): from 28 s (bands at 35 k-points) to 1.9 min (bands at 320 k-points) on 16 vCPUs (AMD EPYC), summing to 11 min.", "BoltzTraP2, band interpolation and Boltzmann transport, 5 runs (19 atoms, 17 bands): from 3 s (18 irreducible k-points) to 7 s (433 irreducible k-points) on 4 vCPUs (Intel Xeon), summing to 22 s.", "Together these used 3.1 vCPU-hours."]}}